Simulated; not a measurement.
{"formula": "Ag2Cd(CO3)2", "space_group": "R-3", "property": "electric field gradients and quadrupole couplings", "method": {"name": "r²SCAN", "program": "dft", "known_error": "In our tests on 74 crystals, 83 quadrupole couplings of various elements lay typically 10% from the measured ones, and within 25% four times in five, though small ones can be far off."}, "notes": ["The gradients are for atoms at rest. Vzz is the tensor's principal value of largest size. A coupling is the size of eQVzz/h, for the isotope's tabulated quadrupole moment Q (Stone, IAEA, INDC(NDS)-0833, 2021).", "The remaining notes are on the crystal's structure and ground state.", "r²SCAN puts Cu's and Ag's filled d levels too high, so such a compound's gap is typically 0.8 to 1.5 eV too narrow, and can close."], "caution": "Some of these results are doubtful; see the notes after them.", "structure": {"cell": {"a": 5.118, "c": 17.709}, "sites": [["Ag", "6c", 0, 0, 0.1933], ["Cd", "3a", 0, 0, 0], ["C", "6c", 0, 0, 0.4108], ["O", "18f", 0.0441, 0.2707, 0.5882]], "relaxed_in": "r²SCAN", "starting_structure": "a calculated one, made by putting other elements into a structure from the Materials Project or the Crystallography Open Database and relaxing it with the learned potential PET-OMat"}, "values": {"sites": {"Ag": {"Vzz_1e21_V_per_m2": 2.15, "asymmetry": 0.0}, "Cd": {"Vzz_1e21_V_per_m2": -1.16, "asymmetry": 0.0}, "C": {"Vzz_1e21_V_per_m2": 2.89, "asymmetry": 0.0}, "O": {"Vzz_1e21_V_per_m2": 12.2, "asymmetry": 0.97, "Vzz_axis": "at right angles to c (towards a neighbouring C)", "isotope": "17O", "quadrupole_coupling_size_MHz": 7.57, "highest_NQR_line_MHz": 2.01}}}, "ground_state": {"method": "r²SCAN", "program": "dft", "energy_above_hull_meV_per_atom": 37, "magnetic_order": "none"}, "notes_on_the_results": {"notes": ["By Löwdin's projections, O's p orbital along the axis of Vzz holds 1.45 electrons, and the two across it 1.75 each on average. These counts move charge from anions to cations, so they compare only between sites with like neighbours, and to about 0.03 electron. In our tests such counts followed large changes of a gradient, but not always those of about 10%.", "Where the asymmetry is near 1, Vzz's sign and axis say little."]}, "run_times": {"this_property": ["r²SCAN single point with electric field gradients (11 atoms, 320 k-points): 17 s on 4 vCPUs (Intel Xeon).", "r²SCAN single point (11 atoms, 320 k-points): 20 s on 4 vCPUs (Intel Xeon).", "Together these used 2.5 vCPU-minutes."]}}